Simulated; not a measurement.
{"formula": "Ga3AlO6", "space_group": "R-3", "property": "core-level binding energy in X-ray photoemission", "of": {"line": "Al 2p3/2"}, "method": {"name": "HSE06 without the valence electrons' spin–orbit coupling, with a core electron taken out of one atom in a supercell of 80 atoms, and the valence electrons relaxed (ΔSCF)", "program": "dft", "known_error": "In our tests without moments, this calculation in HSE06 missed 25 measured lines of B to Ti by 0.45 eV on average, mostly on the low side."}, "notes": ["The hole leaves the supercell charged. The DFT code adds 0.61 eV for its periodic images, with the electrons' permittivity of 3.7 to 3.8 that it gives in r²SCAN.", "Counted from the valence band's top, an energy tells as much of that top as of the atom's charge, and a spectrum that is counted from the Fermi level would lie higher.", "The energies are the calculation's own, with no measured line to set their scale. In the supercell, the DFT code's search for a lower state of the electrons was off. Satellites, vibrations and surfaces are left out.", "The remaining notes are on the crystal's structure and ground state.", "The gap in r²SCAN is typically 20 to 30% too narrow, by our tests."], "structure": {"cell": {"a": 4.929, "c": 26.675}, "sites": [["Ga", "6c", 0, 0, 0.0737], ["Ga", "6c", 0, 0, 0.1784], ["Ga", "6c", 0, 0, 0.3213], ["Al", "6c", 0, 0, 0.4258], ["O", "18f", 0.001, 0.2994, 0.3759], ["O", "18f", 0.0109, 0.6955, 0.1246]], "relaxed_in": "r²SCAN", "starting_structure": "an ordered model of a disordered alloy, made by putting other elements into a structure from the Materials Project or the Crystallography Open Database and relaxing it with the learned potential PET-OMat"}, "values": {"binding_energy_from_the_valence_band_top_eV": 70.87, "counted_from": "the valence band's top"}, "ground_state": {"method": "r²SCAN", "program": "dft", "energy_above_hull_meV_per_atom": 21, "magnetic_order": "none"}, "notes_on_the_results": {"notes": ["The same calculation in plain r²SCAN gives 73.24 eV. Part of that difference is the core's own, and alike in all of the element's crystals."]}, "run_times": {"this_property": ["HSE06 single point (20 atoms, 36 k-points): 16 s on 16 vCPUs (AMD EPYC).", "r²SCAN DFPT permittivity and Born charges with their ground state (20 atoms, 50 k-points, further k-points of its own for the field's response): 14 s on 16 vCPUs (AMD EPYC).", "pydefect, image-charge correction: 1 s on 4 vCPUs (Intel Xeon).", "HSE06 ΔSCF core-level binding energy from a ground state and a spin-polarised core-hole run (80 atoms, 9 k-points): 25 min on 16 vCPUs (AMD EPYC).", "r²SCAN single point (20 atoms, 36 k-points): 7 s on 4 vCPUs (AMD EPYC).", "r²SCAN ΔSCF core-level binding energy from a ground state and a spin-polarised core-hole run (80 atoms, 9 k-points): 54 s on 16 vCPUs (AMD EPYC).", "Together these used 7.1 vCPU-hours."]}}